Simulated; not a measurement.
{"formula": "In2Sn2Se5", "space_group": "C2/m", "property": "refractive index and optical absorption", "method": {"name": "r²SCAN+rVV10 by independent particles, moved to HSE06's gap, without excitons, local fields, phonons or spin–orbit coupling", "program": "dft", "known_error": "In our tests on 54 crystals with direct gaps over 1.2 eV, it missed the refractive index measured below the gap by 3% on average, while Abbe numbers were about a quarter too high, and absorption near the edge was often only half the measured."}, "notes": ["Coordinates of k are in the reciprocal axes of the conventional cell."], "caution": "The crystal's structure or ground state is in some doubt; see the notes after the results.", "values": {"refractive_index_at_long_wavelengths": 3.56, "electronic_permittivity": 12.6, "refractive_index_at_589_nm": 3.73, "refractive_index_at_589_nm_by_polarisation": {"along b": 3.26, "at 44° from a": 3.22, "at 11° from c": 4.61}, "birefringence_at_long_wavelengths": 0.887, "birefringence_at_589_nm": 1.392, "abbe_number": null, "onset_of_direct_absorption_at_1_per_μm_eV": 0.66, "onset_above_band_gap_eV": 0.12, "onset_of_direct_absorption_at_10_per_μm_eV": 1.25, "direct_absorption_at_589_nm_per_μm": 32, "efficiency_of_an_ideal_solar_cell_0.5_μm_thick_by_direct_absorption_percent": 14.9}, "structure": {"cell": {"a": 14.413, "b": 4.159, "c": 10.841, "beta": 122.74}, "sites": [["In", "4i", 0.2185, 0, 0.6082], ["Sn", "4i", 0.4076, 0, 0.0835], ["Se", "2a", 0, 0, 0], ["Se", "4i", 0.1993, 0, 0.8248], ["Se", "4i", 0.3865, 0, 0.5702]], "relaxed_in": "r²SCAN+rVV10", "starting_structure": "a calculated one from the Alexandria database"}, "ground_state": {"method": "r²SCAN+rVV10", "program": "dft", "energy_above_hull_meV_per_atom": 116, "magnetic_order": "none"}, "notes_on_the_results": {"notes": ["Every transition is moved up by 0.25 eV, which makes the least direct gap 0.65 eV, as in HSE06. The band gap in HSE06 is 0.53 eV, and without phonons nothing is absorbed between the two.", "The transition across r²SCAN+rVV10's least direct gap, at a point near k = (0.17, 0, 0.25), is weak: its Kane energy 2|p|²/m is 0.31 eV, as a mean over polarisations. The first transition at that point whose mean Kane energy is 1 eV or more lies 1.71 eV higher.", "Some polarisation reaches 1 per μm at 0.65 eV, and at 0.90 eV all of them do, a spread of 0.25 eV. The first polarisation lies at 12° from a and the last along b, 90° apart.", "Up to 8 eV, the mean ε₂, smoothed by 0.1 eV, has peaks of 7.7 at 1.4 eV, 10 at 2.2 eV and 12 at 3.5 eV.", "Light of 589 nm lies above the direct gap, so the index there is the real part of a complex one, which we haven't tested and which can change fast with the wavelength. The mean index doesn't rise from 656 nm to 486, where it is 3.72 and 3.41, so it has no Abbe number.", "Sunlight (AM1.5G) offers 65.6 mA/cm² above the band gap of 0.53 eV, of which a film 500 nm thick on a mirror, with no reflection at its front, absorbs 59.9 by direct transitions. With only the radiative loss of a perfect absorber with that gap, a film's efficiency would be 14.9%.", "The onsets share the error of HSE06's gap. In our tests on 27 semiconductors to which it gave under 1 eV, HSE06 missed the measured gap by 0.2 eV on average.", "The remaining notes are on the crystal's structure and ground state.", "In r²SCAN+rVV10, a gap as narrow as this crystal's is often half the real one, or less."]}, "run_times": {"this_property": ["HSE06 single point with band energies, 4 runs (9 atoms, 81 k-points): from 31 s (bands at 7 k-points) to 37 s (bands at 9 k-points) on 16 vCPUs (AMD EPYC), summing to 2.2 min.", "r²SCAN+rVV10 single point with independent-particle optics (9 atoms, 120 k-points, 60-point k-mesh for the optics, 116 bands, k·p interpolation between the k-points): 1.7 min on 4 vCPUs (Intel Xeon).", "r²SCAN+rVV10 single point with independent-particle optics (9 atoms, 120 k-points, 1 k-point for the optics, 13 empty bands): 50 s on 4 vCPUs (Intel Xeon).", "Together these used 45 vCPU-minutes."]}}